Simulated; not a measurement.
{"formula": "Zr11VO24", "space_group": "Pmm2", "property": "piezoelectric response", "method": {"name": "r²SCAN+U (U = 1 eV on V), from the Berry phases and stresses of strained cells, the Born charges and the vibrations at Γ, at 0 K, with those charges from Berry phases, and with the electronic permittivity in HSE06, in its magnetic order", "program": "dft", "known_error": "In our tests of r²SCAN on three crystals like wurtzite, d₃₃ was 2 to 20% from the measured one, and a soft crystal's coefficients, or those whose electrons' and atoms' parts largely cancel, can be much further off; none of those tests was on a magnet."}, "notes": ["Perturbation theory here doesn't take r²SCAN with spin, so the electronic permittivity, on which k² and g rest in part, is HSE06's. In our tests HSE06's electronic permittivity was 5% below the measured one in MnO, and 7 to 25% below PBEsol+U's in four oxides.", "But for a few atoms, the crystal's cell is nearly 6 copies of a smaller one. The smaller cell's bands and phonon branches are folded into this one's zone, so a gap may be direct, or a state or mode lie at Γ, only by that folding.", "The coefficients are the independent ones of one domain, in Voigt's notation, with x along a and y in the plane of a and b. e is for a held strain, and d for a free crystal. Both change sign in the inverted crystal.", "The remaining notes are on the crystal's structure and ground state.", "r²SCAN+U can choose the wrong magnetic order, or give one to a crystal that really has none.", "A U can give moments to a compound with one d electron that really has none, as it does the metal SrVO₃, and VO₂, whose ions really pair."], "caution": "Some of these results are doubtful; see the notes after them.", "values": {"largest_longitudinal_e_C_per_m2": 1.5, "largest_longitudinal_d_pC_per_N": 44.3, "largest_shear_d_pC_per_N": 113, "size_of_hydrostatic_d_pC_per_N": 1.1, "largest_longitudinal_g_mV_m_per_N": 81.2, "largest_thickness_coupling_k2_percent": 2.2, "largest_shear_thickness_coupling_k2_percent": 22.4, "largest_clamped_film_e31f_C_per_m2": 3.67, "largest_harvesting_figure_GPa": 19.3, "e_C_per_m2": {"e15": 1.68, "e24": 1.32, "e31": 0.46, "e32": 0.07, "e33": 0.15}, "d_pC_per_N": {"d15": 113, "d24": 58.6, "d31": 2.0, "d32": -1.1, "d33": 0.3}, "elastic_constants_GPa": {"C11": 353, "C12": 232, "C13": 80.3, "C22": 364, "C23": 85.2, "C33": 281, "C44": 22.6, "C55": 14.9, "C66": 151}}, "structure": {"cell": {"a": 7.225, "b": 10.686, "c": 5.226}, "sites": [["Zr", "1a", 0, 0, 0], ["Zr", "2f", 0.2555, 0.5, 0.4642], ["Zr", "2g", 0, 0.3344, 0.9618], ["Zr", "2h", 0.5, 0.3257, 0.9707], ["Zr", "4i", 0.2472, 0.1671, 0.4772], ["V", "1c", 0.5, 0, 0.9427], ["O", "1b", 0, 0.5, 0.1656], ["O", "1b", 0, 0.5, 0.6552], ["O", "1d", 0.5, 0.5, 0.1536], ["O", "1d", 0.5, 0.5, 0.6616], ["O", "2e", 0.2094, 0, 0.3048], ["O", "2e", 0.2686, 0, 0.8044], ["O", "2g", 0, 0.1573, 0.6864], ["O", "2g", 0, 0.1771, 0.1804], ["O", "2h", 0.5, 0.1447, 0.1534], ["O", "2h", 0.5, 0.1729, 0.6595], ["O", "4i", 0.2469, 0.333, 0.7689], ["O", "4i", 0.267, 0.3306, 0.2686]], "relaxed_in": "r²SCAN+U (U = 1 eV on V)", "starting_structure": "a calculated one from the Alexandria database"}, "ground_state": {"method": "r²SCAN+U", "program": "dft", "energy_above_hull_meV_per_atom": 41, "magnetic_order": "ferromagnetic", "kind_of_order_is_decided_in_this_method": false}, "notes_on_the_results": {"notes": ["Those differ slightly, which adds to the error of any difference between the runs, and can by itself fail a check.", "The longitudinal e is largest in size along (x, y, z) = (0.81, 0.00, 0.59), at +1.50 C/m². Of that, +0.02 comes from the electrons with the atoms held, and +1.48 from the atoms' shifts, to which the vibration at 75 cm⁻¹ (54% O and 43% Zr, by kinetic energy) gives +0.76.", "A plate's most nearly longitudinal thickness vibration has a coupling k² of up to 2.2%, with the plate's normal along (x, y, z) = (0.69, 0.00, 0.73). Along it, the static permittivity with the cell held is 45.0, and the stiffness against stretching is 212 GPa. A shear thickness vibration's k² is up to 22.4%, with the normal along a. Its motion is along (x, y, z) = (0.00, 0.00, 1.00), with an e of 1.68 C/m² in size and a stiffness at zero field of 14.9 GPa. The static permittivity along that normal is 74.4.", "In a film that its substrate holds in the plane, the transverse coefficient e₃₁,f, which is the charge on its faces for a stretch in the plane, is up to 3.67 C/m² in size, with the film's normal along (x, y, z) = (0.97, 0.00, 0.25). With that normal, e₃₁,f is −3.67 C/m² for a stretch along (x, y, z) = (−0.25, 0.00, 0.97), against −0.62 for one across that. Of the −3.67, −0.07 comes from the electrons with the atoms held, and −3.60 from the atoms' shifts, to which the vibration at 75 cm⁻¹ (54% O and 43% Zr, by kinetic energy) gives −2.18. The harvesting figure e₃₁,f²/ε is up to 19.3 GPa, with the normal along (x, y, z) = (0.96, 0.00, 0.28), where e₃₁,f is 3.64 C/m² in size and the film's relative permittivity is 77.9.", "In size, the largest longitudinal d is 44.3 pC/N, along (x, y, z) = (0.82, 0.00, 0.58). The largest voltage coefficient g of a plate with electrodes on its faces, which is d over the free crystal's permittivity, both along its normal, is 81.2 mV m/N, along (x, y, z) = (0.65, 0.00, 0.76). The largest shear coefficient of any cut is 113 pC/N in size, with the field along a, and the shear in a plane that contains the field. The hydrostatic coefficient, which is the polarisation that an equal pressure on all sides gives, is 1.1 pC/N in size. For a field along the polar axis, in whichever sense gives the larger result, the least of the three principal strain coefficients is −1.1 pC/N.", "For comparison, the crystal was relaxed again and calculated wholly in PBEsol, with a U of 2.4 eV on V. Its volume there is 1.8% smaller. Its gap on the k-mesh is then 1.44 eV. That gives a largest longitudinal e of 1.38 C/m² and d of 34.6 pC/N. That relaxation, and any run in PBEsol with phonons or Berry phases, count in this record's times, but not in its values.", "The remaining notes are on the crystal's structure and ground state.", "Another structure of this formula, one from the Materials Project in space group P1, lies 20 meV per atom below the crystal.", "The magnetic order is undecided, since the lowest states are too close to rank with confidence.", "The gap depends on the order: in r²SCAN+U and on the same k-points, another state, with opposed spins and no net moment, has a gap that is 0.10 eV wider."]}, "run_times": {"this_property": ["r²SCAN+U finite-difference Γ-point phonons with their ground state (36 atoms, 60 k-points, spin-polarised): 31 min on 16 vCPUs (AMD EPYC).", "r²SCAN+U single point with Berry-phase polarisation, 80 runs (36 atoms, spin-polarised): from 37 s to 4.6 min (both of those: 140 k-points) on 16 vCPUs, summing to 2.4 h.", "HSE06 single point (36 atoms, 24 k-points, spin-polarised): 11 min on 16 vCPUs (AMD EPYC).", "HSE06 DFPT permittivity and Born charges with their ground state (36 atoms, 24 k-points, further k-points of its own for the field's response, spin-polarised): 18 min on 32 vCPUs (Intel Xeon).", "r²SCAN+U finite-difference Γ-point phonons with their ground state (36 atoms, 210 k-points, spin-polarised): 3.9 h on 16 vCPUs (Intel Xeon).", "PBEsol+U single point, 2 runs (36 atoms, 36 k-points, spin-polarised): 42 to 52 s each on 4 vCPUs (AMD EPYC).", "PBEsol+U single point (36 atoms, 108 k-points, spin-polarised): 36 s on 16 vCPUs (AMD EPYC).", "PBEsol+U search for the lowest filling of the orbitals (36 atoms, 8 k-points, spin-polarised, light settings): 68 s on 4 vCPUs (AMD EPYC).", "PBEsol+U relaxation (36 atoms, 36 k-points, spin-polarised, 7 steps): 43 s on 16 vCPUs (AMD EPYC).", "PBEsol+U single point with band energies, 3 runs (36 atoms, 108 k-points, spin-polarised): from 45 s (bands at 23 k-points) to 67 s (bands at 42 k-points) on 16 vCPUs (AMD EPYC), summing to 3.0 min.", "PBEsol+U DFPT Γ-point phonons, permittivity and Born charges with their ground state (36 atoms, 36 k-points, further k-points of its own for the field's response, spin-polarised): 7.1 min on 16 vCPUs (Intel Xeon).", "PBEsol+U DFPT Γ-point phonons with their ground state (36 atoms, 140 k-points, spin-polarised): 19 min on 16 vCPUs (AMD EPYC).", "PBEsol+U single point with Berry-phase polarisation, 7 runs (36 atoms, 140 k-points, spin-polarised): 44 to 84 s each on 16 vCPUs, summing to 7.2 min.", "Together these used 133 vCPU-hours."]}}